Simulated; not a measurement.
{"formula": "PdZn2", "space_group": "Cmm2", "property": "Bader charges", "method": {"name": "r²SCAN, with Bader's analysis of the density", "program": "our DFT code", "known_error": "In our tests on over 100 crystals, our DFT code's and VASP's mean charges of an element differed by 0.01 e in the median, and by about 0.3 e at most, in perchlorates, where our DFT code's match a calculation with all the electrons."}, "notes": ["Sites are numbered by element in the order of the structure's list, and are given only where an element's atoms differ by 0.05 e or more.", "A Bader charge is not an oxidation state: in a salt it's usually smaller, and in an alloy it also counts how the atoms share the space.", "Our own script averages the atoms' charges, and gives any maximum of the density on a bond between two like atoms of a non-metal or metalloid to those atoms.", "Electrons between the atoms, as in an electride, count as an atom's unless the density has a maximum there."], "caution": "The crystal's structure or ground state is in some doubt; see the notes after the results.", "values": {"mean_charges_e": {"Pd": -0.59, "Zn": 0.3}, "charges_of_unlike_sites_e": {"Pd1": -0.54, "Pd2": -0.58, "Pd3": -0.62, "Pd4": -0.62, "Pd5": -0.56, "Zn1": 0.11, "Zn2": 0.25, "Zn3": 0.27, "Zn4": 0.27, "Zn5": 0.3, "Zn6": 0.2, "Zn7": 0.34, "Zn8": 0.39, "Zn9": 0.34, "Zn10": 0.34}, "mean_basin_volumes_Å3": {"Pd": 17.3, "Zn": 12.3}}, "structure": {"cell": {"a": 7.334, "b": 7.509, "c": 12.183}, "sites": [["Pd", "2a", 0, 0, 0], ["Pd", "2a", 0, 0, 0.3301], ["Pd", "4d", 0.2802, 0, 0.5051], ["Pd", "4e", 0, 0.2746, 0.8324], ["Pd", "4e", 0, 0.2869, 0.1596], ["Zn", "2a", 0, 0, 0.6615], ["Zn", "2b", 0, 0.5, 0.3318], ["Zn", "2b", 0, 0.5, 0.6693], ["Zn", "2b", 0, 0.5, 0.9952], ["Zn", "4c", 0.25, 0.25, 0.3313], ["Zn", "4c", 0.25, 0.25, 0.6647], ["Zn", "4c", 0.25, 0.25, 0.9976], ["Zn", "4d", 0.2178, 0, 0.168], ["Zn", "4d", 0.2235, 0, 0.8307], ["Zn", "4e", 0, 0.2231, 0.4924]], "relaxed_in": "r²SCAN", "starting_structure": "a calculated one from the Materials Project"}, "ground_state": {"method": "r²SCAN", "program": "our DFT code", "energy_above_hull_meV_per_atom": 4, "magnetic_order": "none"}, "notes_on_the_results": {"notes": ["The remaining notes are on the crystal's structure and ground state.", "Learned potentials relaxed some other structures of this formula and put them higher, and DFT didn't calculate them, so one may still be lower."]}, "run_times": {"this_property": ["Our DFT code, r²SCAN single point with Bader charges (24 atoms, 256 k-points): 89 s on 16 vCPUs (Intel Xeon)."]}}